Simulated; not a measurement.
{"formula": "MgCdTe2", "space_group": "P3m1", "property": "point defect", "of": {"defect": "interstitial Te"}, "method": {"name": "r²SCAN+rVV10 supercell at one k-point, searched from several starting structures in PBEsol, corrected for its size, and set against HSE06's band edges", "program": "VASP 6.6.1, with our DFT code for the band edges and the permittivity, and pydefect 0.10.1 for the correction", "known_error": "This sort of defect wasn't checked systematically, but donors' levels deeper than 0.1 eV were 0.4 eV from measured ones on average, and anion vacancies' 0.6 eV; formation energies were 0.5 eV off for Schottky and Frenkel pairs, nearly all in halides, and a like calculation of neutral oxygen vacancies was 0.8 eV off."}, "notes": ["Charges from +2 to −2 were calculated, in a supercell of 48 atoms whose images lie 11.8 Å apart. There, at one mean-value k-point, away from Γ, VASP relaxed 15 defect structures with PBEsol, and then, with r²SCAN+rVV10, the best at each charge that the defect held. A relaxation stops, often at its first step in the second functional, once it is predicted to gain under 4 meV more in the first or 8 meV in the second, and that gain is counted. One that runs out of steps may have up to 50 meV left. The size correction (after Kumagai and Oba) uses a static permittivity of 8.5 to 8.7 by axis.", "Each charge's spin was chosen at a k-point that splits degenerate levels, and in PBEsol unless another came close there, so a higher one may be the true one. Only its likeliest places were calculated, so a lower one may have been missed. Only the nearest neighbours are listed, so longer bonds may be left out.", "The remaining notes are on the crystal's structure and ground state.", "The gap in r²SCAN+rVV10 is typically 20 to 30% too narrow, by our tests.", "With spin–orbit coupling a gap in r²SCAN+rVV10 is usually too narrow, so it needn't be nearer the real one than the gap without."], "caution": "Some of these results are doubtful; see the notes after them.", "values": {"stable_charges": null, "transition_levels": null, "formation_energy_with_fermi_level_at_valence_band_top_eV": null, "formation_energy_with_fermi_level_in_mid_gap_eV": null}, "structure": {"cell": {"a": 4.584, "c": 7.483}, "sites": [["Mg", "1a", 0, 0, 0], ["Cd", "1b", "1/3", "2/3", 0.4951], ["Te", "1a", 0, 0, 0.6266], ["Te", "1b", "1/3", "2/3", 0.1175]], "relaxed_in": "r²SCAN+rVV10", "starting_structure": "a calculated one from the Alexandria database"}, "ground_state": {"method": "r²SCAN+rVV10", "program": "our DFT code", "energy_above_hull_meV_per_atom": 4, "magnetic_order": "none"}, "notes_on_the_results": {"notes": ["The band edges are HSE06's, by our DFT code, 2.2 eV apart. Aligned by the mean electrostatic potential, HSE06's valence-band top lies 0.24 eV below r²SCAN+rVV10's, and its conduction-band bottom 0.14 eV above r²SCAN+rVV10's, whose gap is 1.84 eV with the supercell's settings. These values leave out spin–orbit coupling, which narrows the ground state's gap by 0.25 eV. Unless it is said below, a deep level stays put while those edges move, so its depth changes by that edge's shift.", "The defect's levels aren't settled, since at a charge of −2 the whole cell rearranged. Started from the same rearrangement, the perfect supercell gains nothing that matters in PBEsol, so the rearrangement is the defect's own, and reaches too far for this cell.", "The study goes on without counting those runs of the defect, so none of the numbers below is settled. That leaves no calculated state at a charge of −2, though one there may be stable. It may lie far lower, so any formation energy below may be far too high, and any charge beyond those that were calculated is a guess. As the Fermi level rises through the gap, the defect's charge goes from +2 to +1, then 0. (+2/+1) lies 0.15 eV above the valence-band top and 2.08 eV below the conduction-band bottom. (+1/0) lies 0.51 eV above the valence-band top and 1.72 eV below the conduction-band bottom.", "At a charge of 0, it has 2 Cd at 2.77 to 3.06 Å, 1 Te at 2.79 Å and 1 Mg at 2.92 Å, and one Te atom has moved 1.5 Å away from it. At a charge of +1, with one unpaired electron and 62% of the atoms' spin on two Te, it has 1 Te at 2.73 Å, 2 Cd at 2.84 to 3.09 Å and 1 Mg at 3.01 Å, and one Te atom has moved 1.5 Å away from it. At a charge of +2, it has 1 Mg at 2.79 Å and 3 Te at 2.81 to 3.24 Å, and one Mg atom has moved 1.8 Å away from it.", "Formation energy, not settled: 1.68 eV with the Fermi level in mid-gap (1.03 eV at the valence-band top and 1.68 eV at the conduction-band bottom), under the conditions of growth that favour the defect most, with a chemical potential, counted from the element at 0 K, of −0.09 eV for Te, in equilibrium with solid MgTe from the Materials Project and solid MgTe₂ from the Materials Project. Under the conditions that favour it least, it costs 0.95 eV more. These energies put the crystal 4 meV per atom above its competing phases of other formulas, which is within the functional's error, so it is taken as level with them, which narrows the chemical potentials' range or fixes them.", "At a charge of +1 the defect can capture an electron from the conduction-band bottom, which frees 1.72 eV. Its luminescence isn't settled, since its levels aren't, so these numbers are only for information. The atoms then move, by 3.9 amu^½ Å in mass-weighted distance, and give 0.22 eV to phonons, so the emission peaks at 1.49 eV. Of that relaxation, 0.07 eV is the correction for the cell's size, mostly for the ions' polarisation beyond it. The motion and its forces are only those within the cell. By the forces that set off that motion, the phonons' mean energy is 19 meV, and so the Huang–Rhys factor is 12. That makes the band 0.15 eV wide at half its height in the cold, and 0.26 eV at 300 K. The two states' parabolas cross 2.5 eV up, which is the classical barrier to capture without light. Any error in HSE06's gap passes into these energies.", "At a charge of −2 at least one starting structure didn't settle, or rearranged the whole cell, and is left out. That near the valence-band top, and at so high a charge, (+2/+1) may not lie in the gap at all, given the error of the correction for the cell's size.", "These further numbers aren't settled. A state at a charge of −2 isn't counted, since the whole cell rearranged. If it is counted, then by r²SCAN+rVV10's own states, at +2, +1, 0, −1 and −2, (0/−2) lies 0.28 eV below the conduction-band bottom.", "Another form of this crystal is 1 meV per atom lower, so this one may be unstable to a distortion that this supercell can't hold."]}, "run_times": {"this_property": ["Our DFT code, r²SCAN single point, 2 runs (4 atoms): 5 s (75 k-points) and 7 s (320 k-points) on 4 vCPUs (AMD EPYC).", "Our DFT code, r²SCAN single point with band energies, 3 runs (4 atoms): from 5 s (75 k-points, bands at 7 k-points) to 9 s (75 k-points, bands at 68 k-points) on 4 vCPUs (AMD EPYC), summing to 22 s.", "Our DFT code, HSE06 single point with band energies (4 atoms, 75 k-points, bands at 1 k-point): 17 s on 16 vCPUs (AMD EPYC).", "Our DFT code, r²SCAN DFPT Γ-point phonons, permittivity and Born charges with their ground state (4 atoms, 144 k-points, further k-points of its own for the field's response): 69 s on 4 vCPUs (AMD EPYC).", "pydefect, finite-size charge corrections, 15 runs: 2 to 3 s each on 4 vCPUs, summing to 33 s.", "Its runs, timed or not, include those on the perfect crystal, and any on an element, but not those behind its hull of competing phases."]}}